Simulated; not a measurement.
{"series": "HfO2 with n Al on cation sites and n F on anion sites, in a cell of 32 formula units, stress-free", "what_changes": "the number n", "about": "These values are gathered from the members' own records, and the series may have further members that aren't given here. A pair of members is compared in the methods that have both. The methods disagree on it if two put it in opposite orders, each by more than any stated margin, and it's otherwise too close to tell if one is within that margin. Signs are counted likewise. A percentage is null where the mean size is within the margin. Agreement between methods doesn't show that they're right.", "quantities": [{"quantity": "the monoclinic (P2₁/c) phase's energy over the polar phase's, in meV per formula unit", "methods_and_checks": ["DFT, from structures that the learned potential PET-MAD proposed. Each semilocal functional has its own relaxations, and any other method is a single point on those of r²SCAN+rVV10. The nearest checks against measurements follow, for r²SCAN+rVV10. The tetragonal phase's energy over the monoclinic's at 0 K, against the heats of that change in hot HfO2 and ZrO2: 28% too high on 2 values (mark 30%); the change is 98% off. This missed our marks. Whether the dopants with which one lab found a high remanent polarisation (Y, La, Sr, Ba, Nd, Sm and Er) favour polar over monoclinic HfO2, at 6.25%, more than those with a low one (Al, Ga, In, Mg, Co and Ni): 42 of 42 pairs go the right way. This met our marks. The order within either group wasn't tested. Which way HfO2's phases move with more Y, Sr, Ba, Mg or Ce, against experiment: 5 of 6 go the right way. This met our marks. The wrong one is Mg's."], "members": [{"member": "n = 0 (Hf32O64)", "r²SCAN+rVV10": -44.2, "r²SCAN": -61.7, "LDA": -49.6, "RPA@r²SCAN": -45.1}, {"member": "n = 1 (Hf31AlO63F)", "r²SCAN+rVV10": -43.6, "r²SCAN": -60.7, "PBEsol": -60.0, "LDA": -49.5, "HSE06": -69.1}, {"member": "n = 2 (Hf30Al2O62F2)", "r²SCAN+rVV10": -45.0, "r²SCAN": -61.0, "PBEsol": -59.7, "LDA": -49.4, "HSE06": -69.0}, {"member": "n = 4 (Hf28Al4O60F4)", "note": "Its own record lists a doubt. Of two searches for the stress-free polar phase, before any neutral vacancy was added, the less distorted cell was kept, which lay 10% of the way to another phase or variant. The other, at 33%, was 12 meV per formula unit lower in r²SCAN+rVV10.", "r²SCAN+rVV10": -57.0, "r²SCAN": -70.7, "PBEsol": -65.9, "HSE06": -79.9}]}, {"quantity": "the tetragonal (P4₂/nmc) phase's energy over the polar phase's, in meV per formula unit", "methods_and_checks": ["DFT, from structures that the learned potential PET-MAD proposed. Each semilocal functional has its own relaxations, and any other method is a single point on those of r²SCAN+rVV10. The nearest checks against measurements follow, for r²SCAN+rVV10. The tetragonal phase's energy over the monoclinic's at 0 K, against the heats of that change in hot HfO2 and ZrO2: 28% too high on 2 values (mark 30%); the change is 98% off. This missed our marks. Whether the dopants with which one lab found a high remanent polarisation (Y, La, Sr, Ba, Nd, Sm and Er) favour polar over monoclinic HfO2, at 6.25%, more than those with a low one (Al, Ga, In, Mg, Co and Ni): 42 of 42 pairs go the right way. This met our marks. The order within either group wasn't tested. Which way HfO2's phases move with more Y, Sr, Ba, Mg or Ce, against experiment: 5 of 6 go the right way. This met our marks. The wrong one is Mg's."], "members": [{"member": "n = 0 (Hf32O64)", "r²SCAN+rVV10": 81.3, "r²SCAN": 82.7, "PBEsol": 75.3, "LDA": 68.3, "HSE06": 77.2, "RPA@r²SCAN": 74.4}, {"member": "n = 1 (Hf31AlO63F)", "note": "Its own record lists a doubt. The cell that is listed as tetragonal is so only on average. It has distorted with the cell's own period, and only 45% of the Hf and Zr that could have eight bonds keep them. An undistorted tetragonal phase would lie higher.", "r²SCAN+rVV10": 55.9, "r²SCAN": 52.8, "PBEsol": 49.7, "LDA": 49.1, "HSE06": 47.1}, {"member": "n = 2 (Hf30Al2O62F2)", "r²SCAN+rVV10": 39.2, "r²SCAN": 39.3, "PBEsol": 37.5, "LDA": 32.7, "HSE06": 36.0}, {"member": "n = 4 (Hf28Al4O60F4)", "note": "Its own record lists a doubt. Of two searches for the stress-free polar phase, before any neutral vacancy was added, the less distorted cell was kept, which lay 10% of the way to another phase or variant. The other, at 33%, was 12 meV per formula unit lower in r²SCAN+rVV10. The cell that is listed as tetragonal is so only on average. It has distorted with the cell's own period, and only 64% of the Hf and Zr that could have eight bonds keep them. An undistorted tetragonal phase would lie higher.", "r²SCAN+rVV10": -17.7, "r²SCAN": -15.9, "PBEsol": -14.0, "HSE06": -18.4}]}, {"quantity": "the polar phase's gap, in eV", "methods_and_checks": ["DFT, from structures that the learned potential PET-MAD proposed. Each semilocal functional has its own relaxations, and any other method is a single point on those of r²SCAN+rVV10. The gap counts a defect's level. The nearest checks against measurements follow. The HSE06 gap, against a film of Hf0.5Zr0.5O2: 6% too high on 1 value (mark 10%). This met our marks."], "members": [{"member": "n = 0 (Hf32O64)", "r²SCAN+rVV10": 4.98, "r²SCAN": 4.98, "PBEsol": 4.38, "LDA": 4.37, "HSE06": 6.14, "G₀W₀@r²SCAN": 6.47}, {"member": "n = 1 (Hf31AlO63F)", "r²SCAN+rVV10": 4.96, "r²SCAN": 4.97, "PBEsol": 4.37, "LDA": 4.35, "HSE06": 6.13}, {"member": "n = 2 (Hf30Al2O62F2)", "r²SCAN+rVV10": 4.96, "r²SCAN": 4.98, "PBEsol": 4.38, "LDA": 4.35, "HSE06": 6.14}, {"member": "n = 4 (Hf28Al4O60F4)", "note": "Its own record lists a doubt. Of two searches for the stress-free polar phase, before any neutral vacancy was added, the less distorted cell was kept, which lay 10% of the way to another phase or variant. The other, at 33%, was 12 meV per formula unit lower in r²SCAN+rVV10.", "r²SCAN+rVV10": 4.95, "r²SCAN": 5.02, "PBEsol": 4.36, "LDA": 4.29, "HSE06": 6.12}], "agreement": {"margin": 0.03, "all methods": {"on_each_member's_sign": {"agree": 4, "disagree": 0}, "on_each_pair's_order": {"agree": 0, "disagree": 3, "too_close_to_tell": 3}}, "r²SCAN against r²SCAN+rVV10": {"on_each_member's_sign": {"agree": 4, "disagree": 0}, "on_each_pair's_order": {"agree": 0, "disagree": 0, "too_close_to_tell": 6}, "mean_difference": 0.025, "mean_absolute_difference_as_percent_of_the_mean_size": 0.5, "mean_absolute_difference_in_changes_between_members_as_percent_of_their_mean_size": null}, "PBEsol against r²SCAN+rVV10": {"on_each_member's_sign": {"agree": 4, "disagree": 0}, "on_each_pair's_order": {"agree": 0, "disagree": 0, "too_close_to_tell": 6}, "mean_difference": -0.59, "mean_absolute_difference_as_percent_of_the_mean_size": 11.9, "mean_absolute_difference_in_changes_between_members_as_percent_of_their_mean_size": null}, "LDA against r²SCAN+rVV10": {"on_each_member's_sign": {"agree": 4, "disagree": 0}, "on_each_pair's_order": {"agree": 0, "disagree": 0, "too_close_to_tell": 6}, "mean_difference": -0.623, "mean_absolute_difference_as_percent_of_the_mean_size": 12.5, "mean_absolute_difference_in_changes_between_members_as_percent_of_their_mean_size": null}, "HSE06 against r²SCAN+rVV10": {"on_each_member's_sign": {"agree": 4, "disagree": 0}, "on_each_pair's_order": {"agree": 0, "disagree": 0, "too_close_to_tell": 6}, "mean_difference": 1.17, "mean_absolute_difference_as_percent_of_the_mean_size": 23.6, "mean_absolute_difference_in_changes_between_members_as_percent_of_their_mean_size": null}}}, {"quantity": "the barrier to uniform reversal by the tetragonal structure, in meV per formula unit", "methods_and_checks": ["DFT, from structures that the learned potential PET-MAD proposed. Each semilocal functional has its own relaxations, and any other method is a single point on those of r²SCAN+rVV10. A barrier is its top over the starting state, so it leaves out the larger climb from any lower structure on the way. Barriers have no measured values. The nearest checks against measurements follow, for r²SCAN+rVV10. The steepest slope of a uniform reversal's energy against its polarisation, on the route where it's least, against the coercive fields along c of (111) HfO2 films with Ce, Y or Zr: 7.7 times as large on 5 values (mark 50%). This missed our marks. Films switch by nuclei and moving walls."], "members": [{"member": "n = 0 (Hf32O64)", "r²SCAN+rVV10": 85.6, "r²SCAN": 84.6, "PBEsol": 79.8, "LDA": 78.9, "HSE06": 80.2, "RPA@r²SCAN": 83.9}, {"member": "n = 1 (Hf31AlO63F)", "r²SCAN+rVV10": 75.6, "r²SCAN": 72.3, "PBEsol": 71.9, "LDA": 74.0, "HSE06": 68.3}, {"member": "n = 2 (Hf30Al2O62F2)", "r²SCAN+rVV10": 71.5, "r²SCAN": 68.2, "PBEsol": 67.8, "LDA": 69.8, "HSE06": 65.8}, {"member": "n = 4 (Hf28Al4O60F4)", "note": "Its own record lists a doubt. Of two searches for the stress-free polar phase, before any neutral vacancy was added, the less distorted cell was kept, which lay 10% of the way to another phase or variant. The other, at 33%, was 12 meV per formula unit lower in r²SCAN+rVV10.", "r²SCAN+rVV10": 46.9, "r²SCAN": 42.4, "PBEsol": 44.8, "LDA": 48.1, "HSE06": 42.8}], "agreement": {"margin": 2.0, "all methods": {"on_each_member's_sign": {"agree": 4, "disagree": 0}, "on_each_pair's_order": {"agree": 6, "disagree": 0}}, "r²SCAN against r²SCAN+rVV10": {"on_each_member's_sign": {"agree": 4, "disagree": 0}, "on_each_pair's_order": {"agree": 6, "disagree": 0}, "mean_difference": -3.02, "mean_absolute_difference_as_percent_of_the_mean_size": 4.3, "mean_absolute_difference_in_changes_between_members_as_percent_of_their_mean_size": 8.7}, "PBEsol against r²SCAN+rVV10": {"on_each_member's_sign": {"agree": 4, "disagree": 0}, "on_each_pair's_order": {"agree": 6, "disagree": 0}, "mean_difference": -3.82, "mean_absolute_difference_as_percent_of_the_mean_size": 5.5, "mean_absolute_difference_in_changes_between_members_as_percent_of_their_mean_size": 9.2}, "LDA against r²SCAN+rVV10": {"on_each_member's_sign": {"agree": 4, "disagree": 0}, "on_each_pair's_order": {"agree": 6, "disagree": 0}, "mean_difference": -2.2, "mean_absolute_difference_as_percent_of_the_mean_size": 4.0, "mean_absolute_difference_in_changes_between_members_as_percent_of_their_mean_size": 19.8}, "HSE06 against r²SCAN+rVV10": {"on_each_member's_sign": {"agree": 4, "disagree": 0}, "on_each_pair's_order": {"agree": 6, "disagree": 0}, "mean_difference": -5.62, "mean_absolute_difference_as_percent_of_the_mean_size": 8.0, "mean_absolute_difference_in_changes_between_members_as_percent_of_their_mean_size": 8.2}}}, {"quantity": "the barrier to uniform reversal across the cation planes, in meV per formula unit", "methods_and_checks": ["DFT, from structures that the learned potential PET-MAD proposed. Each semilocal functional has its own relaxations, and any other method is a single point on those of r²SCAN+rVV10. A barrier is its top over the starting state, so it leaves out the larger climb from any lower structure on the way. Barriers have no measured values. The nearest checks against measurements follow, for r²SCAN+rVV10. The steepest slope of a uniform reversal's energy against its polarisation, on the route where it's least, against the coercive fields along c of (111) HfO2 films with Ce, Y or Zr: 7.7 times as large on 5 values (mark 50%). This missed our marks. Films switch by nuclei and moving walls."], "members": [{"member": "n = 0 (Hf32O64)", "r²SCAN+rVV10": 167.7, "r²SCAN": 182.0, "PBEsol": 170.5, "LDA": 166.2, "HSE06": 200.1, "RPA@r²SCAN": 180.2}, {"member": "n = 1 (Hf31AlO63F)", "r²SCAN+rVV10": 159.1, "r²SCAN": 173.8, "PBEsol": 160.9, "LDA": 155.9, "HSE06": 190.8}, {"member": "n = 2 (Hf30Al2O62F2)", "r²SCAN+rVV10": 151.7, "r²SCAN": 166.3, "PBEsol": 152.0, "LDA": 147.3, "HSE06": 182.0}, {"member": "n = 4 (Hf28Al4O60F4)", "note": "Its own record lists a doubt. Of two searches for the stress-free polar phase, before any neutral vacancy was added, the less distorted cell was kept, which lay 10% of the way to another phase or variant. The other, at 33%, was 12 meV per formula unit lower in r²SCAN+rVV10.", "r²SCAN+rVV10": 155.3, "r²SCAN": 170.9, "PBEsol": 151.2, "LDA": 143.3, "HSE06": 185.2}], "agreement": {"margin": 2.0, "all methods": {"on_each_member's_sign": {"agree": 4, "disagree": 0}, "on_each_pair's_order": {"agree": 5, "disagree": 1}}, "r²SCAN against r²SCAN+rVV10": {"on_each_member's_sign": {"agree": 4, "disagree": 0}, "on_each_pair's_order": {"agree": 6, "disagree": 0}, "mean_difference": 14.8, "mean_absolute_difference_as_percent_of_the_mean_size": 9.3, "mean_absolute_difference_in_changes_between_members_as_percent_of_their_mean_size": 7.7}, "PBEsol against r²SCAN+rVV10": {"on_each_member's_sign": {"agree": 4, "disagree": 0}, "on_each_pair's_order": {"agree": 5, "disagree": 0, "too_close_to_tell": 1}, "mean_difference": 0.2, "mean_absolute_difference_as_percent_of_the_mean_size": 1.4, "mean_absolute_difference_in_changes_between_members_as_percent_of_their_mean_size": 42.9}, "LDA against r²SCAN+rVV10": {"on_each_member's_sign": {"agree": 4, "disagree": 0}, "on_each_pair's_order": {"agree": 5, "disagree": 1}, "mean_difference": -5.27, "mean_absolute_difference_as_percent_of_the_mean_size": 3.3, "mean_absolute_difference_in_changes_between_members_as_percent_of_their_mean_size": 63.1}, "HSE06 against r²SCAN+rVV10": {"on_each_member's_sign": {"agree": 4, "disagree": 0}, "on_each_pair's_order": {"agree": 6, "disagree": 0}, "mean_difference": 31.1, "mean_absolute_difference_as_percent_of_the_mean_size": 19.6, "mean_absolute_difference_in_changes_between_members_as_percent_of_their_mean_size": 17.2}}}, {"quantity": "the barrier on the lowest free path found, in meV per formula unit", "methods_and_checks": ["DFT, from structures that the learned potential PET-MAD proposed. Each semilocal functional has its own relaxations, and any other method is a single point on those of r²SCAN+rVV10. A barrier is its top over the starting state, so it leaves out the larger climb from any lower structure on the way. On a free path the rows of atoms needn't reverse in step, so its barrier depends on the cell's size. The main method is r²SCAN+rVV10. The other methods have only the saddle that is highest in the main one. Barriers have no measured values. The nearest checks against measurements follow, for r²SCAN+rVV10. The steepest slope of a uniform reversal's energy against its polarisation, on the route where it's least, against the coercive fields along c of (111) HfO2 films with Ce, Y or Zr: 7.7 times as large on 5 values (mark 50%). This missed our marks. Films switch by nuclei and moving walls."], "members": [{"member": "n = 0 (Hf32O64)", "r²SCAN+rVV10": 60.9, "r²SCAN": 65.4, "PBEsol": 60.0, "LDA": 59.7}, {"member": "n = 1 (Hf31AlO63F)", "r²SCAN+rVV10": 64.1, "PBEsol": 62.2, "LDA": 61.0}, {"member": "n = 2 (Hf30Al2O62F2)", "r²SCAN+rVV10": 63.2, "PBEsol": 60.4, "LDA": 59.6}, {"member": "n = 4 (Hf28Al4O60F4)", "note": "Not every route had a reversed state to search towards. Its own record lists a doubt. Of two searches for the stress-free polar phase, before any neutral vacancy was added, the less distorted cell was kept, which lay 10% of the way to another phase or variant. The other, at 33%, was 12 meV per formula unit lower in r²SCAN+rVV10. The structure found as the free path's top lies no higher than an end of its path in HSE06 (30.2 meV per formula unit), so it's no top there, and isn't given as a barrier.", "r²SCAN+rVV10": 35.5, "r²SCAN": 32.6, "PBEsol": 33.5, "LDA": 38.6}]}, {"quantity": "the polarisation that reverses by the tetragonal structure, in μC/cm²", "methods_and_checks": ["DFT, from structures that the learned potential PET-MAD proposed. Each semilocal functional has its own relaxations, and any other method is a single point on those of r²SCAN+rVV10. The nearest checks against measurements follow, for r²SCAN+rVV10. The polarisation by the tetragonal route, against spontaneous ones inferred from Y-doped HfO2 films: 12% off on 3 values (mark 20%). This met our marks. That polarisation, against √3 times the remanent one of (111) HfO2 films with Ce, Y or Zr: 2.1 times as large on 5 values (mark 20%); the changes are 46% off; 2 of 2 go the right way. This missed our marks. A remanent value counts only the part of a film that is polar and switches."], "members": [{"member": "n = 0 (Hf32O64)", "r²SCAN+rVV10": 53.9, "r²SCAN": 52.2, "PBEsol": 54.4, "LDA": 56.9}, {"member": "n = 1 (Hf31AlO63F)", "r²SCAN+rVV10": 50.7, "r²SCAN": 48.3, "PBEsol": 51.3, "LDA": 54.7}, {"member": "n = 2 (Hf30Al2O62F2)", "r²SCAN+rVV10": 47.1, "r²SCAN": 44.6, "PBEsol": 47.9, "LDA": 51.2}, {"member": "n = 4 (Hf28Al4O60F4)", "note": "Its own record lists a doubt. Of two searches for the stress-free polar phase, before any neutral vacancy was added, the less distorted cell was kept, which lay 10% of the way to another phase or variant. The other, at 33%, was 12 meV per formula unit lower in r²SCAN+rVV10.", "r²SCAN+rVV10": 40.1, "r²SCAN": 35.5, "PBEsol": 41.1, "LDA": 45.7}], "agreement": {"margin": 0.3, "all methods": {"on_each_member's_sign": {"agree": 4, "disagree": 0}, "on_each_pair's_order": {"agree": 6, "disagree": 0}}, "r²SCAN against r²SCAN+rVV10": {"on_each_member's_sign": {"agree": 4, "disagree": 0}, "on_each_pair's_order": {"agree": 6, "disagree": 0}, "mean_difference": -2.8, "mean_absolute_difference_as_percent_of_the_mean_size": 5.8, "mean_absolute_difference_in_changes_between_members_as_percent_of_their_mean_size": 19.6}, "PBEsol against r²SCAN+rVV10": {"on_each_member's_sign": {"agree": 4, "disagree": 0}, "on_each_pair's_order": {"agree": 6, "disagree": 0}, "mean_difference": 0.725, "mean_absolute_difference_as_percent_of_the_mean_size": 1.5, "mean_absolute_difference_in_changes_between_members_as_percent_of_their_mean_size": 3.8}, "LDA against r²SCAN+rVV10": {"on_each_member's_sign": {"agree": 4, "disagree": 0}, "on_each_pair's_order": {"agree": 6, "disagree": 0}, "mean_difference": 4.18, "mean_absolute_difference_as_percent_of_the_mean_size": 8.7, "mean_absolute_difference_in_changes_between_members_as_percent_of_their_mean_size": 17.6}}}, {"quantity": "the polarisation that reverses across the cation planes, in μC/cm²", "methods_and_checks": ["DFT, from structures that the learned potential PET-MAD proposed. Each semilocal functional has its own relaxations, and any other method is a single point on those of r²SCAN+rVV10. The nearest checks against measurements follow, for r²SCAN+rVV10. The polarisation by the tetragonal route, against spontaneous ones inferred from Y-doped HfO2 films: 12% off on 3 values (mark 20%). This met our marks. That polarisation, against √3 times the remanent one of (111) HfO2 films with Ce, Y or Zr: 2.1 times as large on 5 values (mark 20%); the changes are 46% off; 2 of 2 go the right way. This missed our marks. A remanent value counts only the part of a film that is polar and switches."], "members": [{"member": "n = 0 (Hf32O64)", "r²SCAN+rVV10": 68.2, "PBEsol": 67.7, "LDA": 67.4}, {"member": "n = 1 (Hf31AlO63F)", "r²SCAN+rVV10": 69.8, "PBEsol": 69.5, "LDA": 68.9}, {"member": "n = 2 (Hf30Al2O62F2)", "r²SCAN+rVV10": 72.0, "r²SCAN": 73.4, "PBEsol": 71.1, "LDA": 70.2}, {"member": "n = 4 (Hf28Al4O60F4)", "note": "Its own record lists a doubt. Of two searches for the stress-free polar phase, before any neutral vacancy was added, the less distorted cell was kept, which lay 10% of the way to another phase or variant. The other, at 33%, was 12 meV per formula unit lower in r²SCAN+rVV10.", "r²SCAN+rVV10": 82.2, "r²SCAN": 84.3, "PBEsol": 80.8, "LDA": 79.5}]}]}